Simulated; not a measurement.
{"formula": "HfZr2Rh", "space_group": "Cmcm", "property": "Bader charges", "method": {"name": "r²SCAN, with Bader's analysis of the density", "program": "our DFT code", "known_error": "In our tests on over 100 crystals, our DFT code's and VASP's mean charges of an element differed by 0.01 e in the median, and by about 0.3 e at most, in perchlorates, where our DFT code's match a calculation with all the electrons."}, "notes": ["A Bader charge is not an oxidation state: in a salt it's usually smaller, and in an alloy it also counts how the atoms share the space.", "Our own script averages the atoms' charges, and gives any maximum of the density on a bond between two like atoms of a non-metal or metalloid to those atoms.", "Electrons between the atoms, as in an electride, count as an atom's unless the density has a maximum there.", "The values leave out spin–orbit coupling."], "values": {"mean_charges_e": {"Hf": 0.8, "Zr": 0.68, "Rh": -2.16}, "mean_basin_volumes_Å3": {"Hf": 19.5, "Zr": 19.1, "Rh": 24.6}}, "structure": {"cell": {"a": 3.27, "b": 10.742, "c": 9.368}, "sites": [["Hf", "4c", 0, 0.078, 0.25], ["Zr", "8f", 0, 0.369, 0.0485], ["Rh", "4c", 0, 0.7768, 0.25]], "relaxed_in": "r²SCAN", "starting_structure": "a calculated one from the Alexandria database"}, "ground_state": {"method": "r²SCAN", "program": "our DFT code", "energy_above_hull_meV_per_atom": 30, "magnetic_order": "none"}, "run_times": {"this_property": ["Our DFT code, r²SCAN single point with Bader charges (8 atoms, 576 k-points): 48 s on 4 vCPUs (AMD EPYC)."]}}